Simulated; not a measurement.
{"formula": "BaSrIn6", "space_group": "P-6m2", "property": "plasma frequency and Fermi velocity", "method": {"name": "r²SCAN", "program": "The DFT code and BoltzTraP2 26.3.1", "known_error": "In our tests on 28 metals, its plasma frequencies missed the measured ones by 13% in the median and were mostly too high, most of all in the magnets Fe and FeSn, at 1.7 and 2.6 times the measured."}, "notes": ["BoltzTraP2 interpolated the bands from 190 irreducible k-points. The sums over the Fermi surface are at 300 K, without spin–orbit coupling. The plasma frequency is Drude's, unscreened. All electrons are taken to have one mean free path λ, which isn't calculated. Correlations that make electrons heavier are left out."], "values": {"plasma_frequency_eV": 4.03, "rms_fermi_velocity_1e5_m_per_s": 6.1, "resistivity_times_mean_free_path_1e-16_ohm_m2": 19.6, "lowest_plasma_frequency_eV": 3.49, "highest_plasma_frequency_eV": 4.95, "resistivity_times_mean_free_path_along_best_axis_1e-16_ohm_m2": 13.9, "resistivity_times_mean_free_path_along_worst_axis_1e-16_ohm_m2": 24.7}, "structure": {"cell": {"a": 7.543, "c": 4.99}, "sites": [["Ba", "1a", 0, 0, 0], ["Sr", "1d", "1/3", "2/3", 0.5], ["In", "3j", 0.5209, 0.4791, 0], ["In", "3k", 0.808, 0.192, 0.5]], "relaxed_in": "r²SCAN", "starting_structure": "a calculated one from the Alexandria database"}, "ground_state": {"method": "r²SCAN", "program": "dft", "energy_above_hull_meV_per_atom": 101, "magnetic_order": "none"}, "notes_on_the_results": {"notes": ["The plasma frequency is 3.49 eV in the ab plane and 4.95 along c, with a root mean square of 4.03. On their own k-mesh, these sums have 0.51 states per eV and atom at the Fermi level.", "The resistivity times λ is 24.7 × 10⁻¹⁶ Ω m² in the ab plane and 13.9 along c, with a harmonic mean of 19.6."]}, "run_times": {"this_property": ["r²SCAN single point with band energies, 2 runs (8 atoms, 216 k-points): 30 s (bands at 42 k-points) and 35 s (bands at 84 k-points) on 4 vCPUs (AMD EPYC).", "r²SCAN single point with band energies, 3 runs (8 atoms, 216 k-points): from 14 s (bands at 190 k-points) to 21 s (bands at 320 k-points) on 16 vCPUs (AMD EPYC), summing to 55 s.", "BoltzTraP2, band interpolation and Boltzmann transport, 3 runs (8 atoms, 5 bands): from 4 s (42 irreducible k-points) to 6 s (190 irreducible k-points) on 4 vCPUs (AMD EPYC), summing to 16 s.", "Together these used 20 vCPU-minutes."]}}